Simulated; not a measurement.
{"formula": "BaMg3Pd", "space_group": "Pm-3m", "property": "Bader charges", "method": {"name": "r²SCAN, with Bader's analysis of the density", "program": "our DFT code", "known_error": "In our tests on over 100 crystals, our DFT code's and VASP's mean charges of an element differed by 0.01 e in the median, and by about 0.3 e at most, in perchlorates, where our DFT code's match a calculation with all the electrons."}, "notes": ["A Bader charge is not an oxidation state: in a salt it's usually smaller, and in an alloy it also counts how the atoms share the space.", "Our own script averages the atoms' charges, and gives any maximum of the density on a bond between two like atoms of a non-metal or metalloid to those atoms.", "Electrons between the atoms, as in an electride, count as an atom's unless the density has a maximum there.", "The remaining notes are on the crystal's structure and ground state.", "r²SCAN can give a metal moments that are too large, or that the real one lacks, and can choose the wrong order."], "structure": {"cell": {"a": 5.17}, "sites": [["Ba", "1a", 0, 0, 0], ["Mg", "3c", 0, 0.5, 0.5], ["Pd", "1b", 0.5, 0.5, 0.5]], "relaxed_in": "r²SCAN", "starting_structure": "a calculated one from the Alexandria database"}, "values": {"mean_charges_e": {"Ba": 0.96, "Mg": 1.1, "Pd": -4.25}, "mean_basin_volumes_Å3": {"Ba": 33.3, "Mg": 13.8, "Pd": 63.4}}, "ground_state": {"method": "r²SCAN", "program": "our DFT code", "energy_above_hull_meV_per_atom": 30, "magnetic_order": "ferromagnetic"}, "run_times": {"this_property": ["Our DFT code, r²SCAN single point with Bader charges (5 atoms, 686 k-points, spin-polarised): 33 s on 4 vCPUs (AMD EPYC)."]}}